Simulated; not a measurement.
{"formula": "Pt6AuGa", "space_group": "P4/mmm", "property": "optical response and colour of a metal", "method": {"name": "r²SCAN", "program": "dft", "known_error": "In our tests on 21 metals, its reflectance near 633 nm missed the measured one by 4 percentage points in the median, but by 19 to 28 in copper, TiN and AuAl₂, and in an earlier test by 38 in VN."}, "notes": ["The spectrum is that of independent particles, without local fields or spin–orbit coupling. The free electrons' damping isn't calculated, but taken as 0.1 eV. The transitions between bands are smeared by 0.1 eV, and their lifetimes, which would smooth peaks and dips, are left out.", "A reflectance is a flat surface's at normal incidence, and the colour is that of its mirror reflection in daylight. They and ε are means over polarisations. The film is free-standing and has that mean ε, and the sunlight is AM1.5G. The sphere is far smaller than the wavelength, and a value for a range is a mean over photon energy.", "The lowest plasmon is taken as the first energy at which ε₁ rises through zero with an ε₂ under 2, or under 5 if that zero is sharp."], "structure": {"cell": {"a": 3.944, "c": 7.903}, "sites": [["Pt", "1a", 0, 0, 0], ["Pt", "1b", 0, 0, 0.5], ["Pt", "4i", 0, 0.5, 0.2603], ["Au", "1c", 0.5, 0.5, 0], ["Ga", "1d", 0.5, 0.5, 0.5]], "relaxed_in": "r²SCAN", "starting_structure": "a calculated one from the Alexandria database"}, "values": {"unscreened_plasma_energy_of_free_electrons_eV": 5.69, "least_unscreened_plasma_energy_over_polarisations_eV": 5.43, "polarisation_of_plasmon_and_onset": "none, as they are those of the mean ε", "lowest_plasmon_eV": null, "interband_onset_eV": null, "reflectance_percent": {"450 nm": 58, "550 nm": 64, "633 nm": 64, "650 nm": 64}, "permittivity_at_633_nm": {"ε1": -9.0, "ε2": 23}, "interband_ε2": {"0.5 eV": 90, "0.75 eV": 63, "1 eV": 38, "1.25 eV": 32, "1.5 eV": 27, "2 eV": 22, "3 eV": 13, "5 eV": 5.9}, "plasmonic_quality_−ε1/ε2_at_633_nm": 0.39, "colour_CIELAB": {"L*": 84, "a*": -2, "b*": 5, "C*": 5}, "sunlight_absorbed_by_an_opaque_piece_percent": 30, "daylight_through_a_10_nm_film_percent": 20, "width_of_hyperbolic_range_eV": 0.0, "absorption_of_a_small_sphere_in_water_um2_per_um3": {"400 to 700 nm": 15, "700 to 1350 nm": 3.7}, "mean_interband_ε2_from_800_to_2500_nm": 46}, "ground_state": {"method": "r²SCAN", "program": "dft", "energy_above_hull_meV_per_atom": 55, "magnetic_order": "none"}, "notes_on_the_results": {"notes": ["The free electrons' plasma energy is 5.69 eV (5.8 across c and 5.4 along c). The mean ε₁ first rises through zero at 5.71 eV, but with an ε₂ of 5.2 that is too damped to count as a plasmon. The mean ε has no plasmon up to 24 eV.", "The mean ε₂ of the transitions between bands is already over 1 at 0.3 eV, the lowest energy that is looked at, so no onset is given.", "At 633 nm, depending on the polarisation, it reflects 65% across c and 63% along c, a contrast of 3 points by the unrounded values.", "The absorption of a small sphere of it in water has no strong, clear peak between 0.5 and 5 eV, but rises to 77 μm² per μm³ by 5 eV. The sphere's plasmon needs ε₁ near −3.5 and a small ε₂.", "From 5.42 eV to 5.54 eV, ε₁ is negative for one polarisation and positive for another. But to count as hyperbolic it has to be larger in size than ε₂ in both, and no such range is 0.05 eV wide. Within that stretch it comes nearest at 5.48 eV, where ε is −0.20 + 5.6i across c and 0.11 + 5.5i along c."]}, "run_times": {"this_property": ["r²SCAN single point with independent-particle optics (8 atoms, 486 k-points, 140 bands, k·p interpolation between the k-points): 88 s on 4 vCPUs (AMD EPYC)."]}}